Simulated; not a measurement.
{"formula": "C14H28Co3N6O20P4", "space_group": "P-1", "property": "vacancy", "of": {"defect": "Co vacancy", "charge": 0}, "method": {"name": "r²SCAN+rVV10 supercell, relaxed in a fixed cell", "program": "dft", "known_error": "In 25 pure metals the vacancy's energy was 0.3 eV from the measured one on average and up to 1.1 eV off, and five vacancies other than O's in compounds with a gap were 0.2 to 1.1 eV too low; no alloy or metallic compound was checked, and of magnetic compounds only two oxides, whose O vacancies were 0.3 and 0.9 eV too high."}, "notes": ["Only the neutral defect was calculated, though in a crystal with a gap a charged one may cost less.", "An element's sites are numbered in the order in which the structure lists them.", "The remaining notes are on the crystal's structure and ground state.", "Without a U, the gap in r²SCAN+rVV10 of a compound with moments on an open d shell can be several times too narrow.", "r²SCAN+rVV10 can choose the wrong magnetic order, or give one to a crystal that really has none."], "structure": {"cell": {"a": 6.417, "b": 8.969, "c": 12.426, "alpha": 75.86, "beta": 80.57, "gamma": 79.67}, "sites": [["N", "2i", -0.0218, 0.33, 0.3566], ["N", "2i", 0.0443, 0.4249, 0.6531], ["N", "2i", 0.2549, 0.5853, 0.9447], ["H", "2i", 0.0303, 0.5075, 0.8738], ["H", "2i", 0.1218, 0.214, 0.6109], ["H", "2i", 0.0425, 0.2147, 0.354], ["H", "2i", 0.1659, 0.3638, 0.9727], ["H", "2i", 0.1543, 0.7144, 0.3804], ["H", "2i", 0.1946, 0.6994, 0.9114], ["H", "2i", 0.2478, 0.1745, 0.8246], ["H", "2i", 0.2614, 0.4292, 0.3478], ["H", "2i", 0.2984, 0.5851, 0.023], ["H", "2i", 0.3539, 0.6819, 0.6404], ["H", "2i", 0.274, 0.1797, 0.1153], ["H", "2i", 0.383, 0.3624, 0.6518], ["H", "2i", 0.3896, 0.5473, 0.8951], ["H", "2i", 0.4808, 0.8441, 0.9233], ["Co", "1a", 0, 0, 0], ["Co", "2i", 0.4368, 0.0233, 0.2883], ["C", "2i", 0.0107, 0.7276, 0.3403], ["C", "2i", 0.0462, 0.8259, 0.2202], ["C", "2i", 0.0899, 0.4842, 0.9546], ["C", "2i", 0.091, 0.4428, 0.3503], ["C", "2i", 0.2341, 0.6095, 0.6447], ["C", "2i", 0.2493, 0.4545, 0.6501], ["C", "2i", 0.476, 0.0893, 0.4923], ["P", "2i", 0.0244, 0.9708, 0.767], ["P", "2i", 0.3198, 0.7848, 0.145], ["O", "2i", 0.0226, 0.1294, 0.114], ["O", "2i", 0.0941, 0.193, 0.854], ["O", "2i", 0.1132, 0.0513, 0.3151], ["O", "2i", 0.258, 0.9482, 0.7243], ["O", "2i", 0.2924, 0.8849, 0.0265], ["O", "2i", 0.3719, 0.6129, 0.1442], ["O", "2i", 0.4108, 0.1935, 0.1344], ["O", "2i", 0.3981, 0.1654, 0.4053], ["O", "2i", 0.4717, 0.8409, 0.2041], ["O", "2i", 0.5175, 0.1461, 0.5678]], "relaxed_in": "r²SCAN+rVV10", "starting_structure": "a measured one from the Crystallography Open Database"}, "values": {"formation_energy_with_its_atom_put_in_its_element_eV": null, "element_as": null, "change_of_net_moment_muB": null}, "ground_state": {"method": "r²SCAN+rVV10", "program": "dft", "energy_above_hull_meV_per_atom": 176, "magnetic_order": "antiferromagnetic"}, "notes_on_the_results": {"notes": ["Its energy isn't settled. The electrons or holes that it frees crowd the bands of so small a supercell, which can make its energy far too high. In a supercell of 150 atoms that repeats every 10.0 Å, the calculation gave 1.25 eV for the vacancy on Co1, against ferromagnetic fcc Co (space group Fm-3m, lower in r²SCAN+rVV10 than its usual form). That is after 1.59 eV was taken off, by an estimate, for electrons or holes that crowd the bands. The cell's net moment changed by 3.44 μB. A lone vacancy's energy in this crystal may be very different, so nothing here counts as a value. A learned potential (PET-OMat) gave DFT its first guess. Four further starting structures for DFT, on one of the sites, had a new bond between two of the vacancy's anions. Those gave no clearly lower form."]}, "run_times": {"this_property": ["Choice of a supercell: 1 s on 16 vCPUs (Intel Xeon).", "The learned potential PET-OMat, relaxations of a supercell with a vacancy (149 atoms, 2 defect positions): 14 min on 16 vCPUs (AMD EPYC).", "r²SCAN+rVV10 relaxation in a fixed cell, 10 runs (6 k-points, spin-polarised): from 75 s (150 atoms, 9 steps) to 5.0 min (149 atoms, 16 steps) on 16 vCPUs (AMD EPYC), summing to 33 min.", "r²SCAN+rVV10 single point, 14 runs (spin-polarised): from 31 s to 78 s (both of those: 149 atoms, 6 k-points) on 16 vCPUs (AMD EPYC), summing to 13 min.", "Together these used 16 vCPU-hours.", "Its runs, timed or not, include those on the perfect crystal, but not any shared ones behind its element's energy."]}}